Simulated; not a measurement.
{"formula": "SrCO3", "space_group": "P2_1/m", "property": "effective masses", "method": {"name": "r²SCAN without spin–orbit coupling or phonons, as the bare bands' conductivity masses, averaged over each edge's carriers at 300 K", "program": "The DFT code and BoltzTraP2 26.3.1", "known_error": "In our tests against HSE06 with spin–orbit coupling, r²SCAN's mean masses were 8% off for the electrons of 12 semiconductors and 13% off for the holes of nine, which were mostly too light."}, "notes": ["A carrier's mass is the harmonic mean over directions.", "The distance to the next band is the least at one k-point, among the states within 0.1 eV of the edge.", "Coordinates of k are in the reciprocal axes of the conventional cell.", "The remaining notes are on the crystal's structure and ground state.", "The gap in r²SCAN is typically 20 to 30% too narrow, by our tests."], "structure": {"cell": {"a": 4.299, "b": 5.08, "c": 6.417, "beta": 108.21}, "sites": [["Sr", "2e", 0.1082, 0.25, 0.2723], ["C", "2e", 0.5013, 0.25, 0.746], ["O", "2e", 0.8028, 0.25, 0.8682], ["O", "4f", 0.3553, 0.0307, 0.6785]], "relaxed_in": "r²SCAN", "starting_structure": "a calculated one from the Alexandria database"}, "values": {"electron_mass_mₑ": 1.3, "electron_masses_by_direction_mₑ": {"along b": 0.92, "at 6° from the normal to the ab plane": 0.96, "at 6° from a": 7.2}, "electron_density_of_states_mass_mₑ": 2.7, "effective_density_of_conduction_states_at_300_K_per_cm3": 1.1e+20, "conduction_bottom_at": "near k = (0.33, 0, −0.38)", "distance_to_the_next_conduction_band_eV": 0.52, "hole_mass_mₑ": 2.1, "hole_masses_by_direction_mₑ": {"along b": 1.5, "at 16° from the normal to the bc plane": 1.6, "at 16° from c": 9.7}, "hole_density_of_states_mass_mₑ": 2.8, "effective_density_of_valence_states_at_300_K_per_cm3": 1.2e+20, "valence_top_at": "zone-boundary point k = (0.5, 0, 0)", "distance_to_the_next_valence_band_eV": 0.37}, "ground_state": {"method": "r²SCAN", "program": "dft", "energy_above_hull_meV_per_atom": 18, "magnetic_order": "none"}, "notes_on_the_results": {"notes": ["The remaining notes are on the crystal's structure and ground state.", "The crystal lies 18 meV per atom above another structure of this formula, a measured one (COD 9008198) in space group Pnma."]}, "run_times": {"this_property": ["r²SCAN single point with band energies, 2 runs (10 atoms, 72 k-points): 6 s (bands at 1 k-point) and 15 s (bands at 124 k-points) on 4 vCPUs (AMD EPYC).", "r²SCAN single point with band energies, 4 runs (10 atoms, 72 k-points): from 6 s (bands at 280 k-points) to 8 s (bands at 320 k-points) on 16 vCPUs (AMD EPYC), summing to 26 s.", "BoltzTraP2, band interpolation and Boltzmann transport (10 atoms, 4 bands, 610 irreducible k-points): 11 s on 4 vCPUs (AMD EPYC).", "Together these used 9.1 vCPU-minutes."]}}